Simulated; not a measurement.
{"formula": "Sc2Pd8Te", "space_group": "P4/mmm", "property": "plasma frequency and Fermi velocity", "method": {"name": "r²SCAN", "program": "The DFT code and BoltzTraP2 26.3.1", "known_error": "In our tests on 28 metals, its plasma frequencies missed the measured ones by 13% in the median and were mostly too high, most of all in the magnets Fe and FeSn, at 1.7 and 2.6 times the measured."}, "notes": ["BoltzTraP2 interpolated the bands from 115 irreducible k-points. The sums over the Fermi surface are at 300 K, without spin–orbit coupling. The plasma frequency is Drude's, unscreened. All electrons are taken to have one mean free path λ, which isn't calculated. Correlations that make electrons heavier are left out."], "structure": {"cell": {"a": 4.027, "c": 11.342}, "sites": [["Sc", "2g", 0, 0, 0.3313], ["Pd", "2e", 0, 0.5, 0.5], ["Pd", "2h", 0.5, 0.5, 0.3272], ["Pd", "4i", 0, 0.5, 0.1559], ["Te", "1c", 0.5, 0.5, 0]], "relaxed_in": "r²SCAN", "starting_structure": "a calculated one, made by putting other elements into a structure from the Materials Project or the Crystallography Open Database and relaxing it with the learned potential PET-OMat"}, "values": {"plasma_frequency_eV": 3.15, "rms_fermi_velocity_1e5_m_per_s": 4.98, "resistivity_times_mean_free_path_1e-16_ohm_m2": 27.7, "lowest_plasma_frequency_eV": 2.94, "highest_plasma_frequency_eV": 3.53, "resistivity_times_mean_free_path_along_best_axis_1e-16_ohm_m2": 26.7, "resistivity_times_mean_free_path_along_worst_axis_1e-16_ohm_m2": 28.2}, "ground_state": {"method": "r²SCAN", "program": "dft", "energy_above_hull_meV_per_atom": 0, "magnetic_order": "none"}, "notes_on_the_results": {"notes": ["The plasma frequency is 2.94 eV in the ab plane and 3.53 along c, with a root mean square of 3.15. On their own k-mesh, these sums have 0.26 states per eV and atom at the Fermi level.", "The resistivity times λ is 28.2 × 10⁻¹⁶ Ω m² in the ab plane and 26.7 along c, with a harmonic mean of 27.7."]}, "run_times": {"this_property": ["r²SCAN single point with band energies (11 atoms, 256 k-points, bands at 50 k-points): 21 s on 4 vCPUs (AMD EPYC).", "r²SCAN single point with band energies, 2 runs (11 atoms, 256 k-points): 12 s (bands at 115 k-points) and 23 s (bands at 320 k-points) on 16 vCPUs (AMD EPYC).", "BoltzTraP2, band interpolation and Boltzmann transport, 2 runs (11 atoms, 4 bands): 5 s (50 irreducible k-points) and 5 s (115 irreducible k-points) on 4 vCPUs (Intel Xeon).", "Together these used 11 vCPU-minutes."]}}